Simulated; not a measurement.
{"material": "amorphous SiO₂/largely crystalline HfO₂ with an oxide layer of 50% Ba and 50% Ta", "family": "dipole layers between amorphous silica and largely crystalline hafnia", "design": {"dopant": "Ta", "codopant": "Ba", "share": 50}, "added_cations_1e14_per_cm2": {"Ba": 3.63, "Ta": 3.63}, "method": "Learned potentials made this structure. NEP89 quenched the two films, and PET-MAD relaxed them, and then, with every mass set to 25 u, melted the middle of the stack at 5000 K, held it at 3200 K for 4.5 ps, cooled it to 1400 K in 9 ps and then to 100 K, and relaxed it. r²SCAN at 500 eV (PAW, Γ point, dipole correction) then relaxed it for up to 12 steps, towards 0.12 eV/Å. Atoms tagged 0 stayed where the potentials put them, and those tagged 2 moved as one body. The undoped stacks' and crystalline oxides' values were calculated beforehand in the DFT code, with the same PAW files. A threshold shift is the vacuum step of a blank, which is the same stack with a layer of HfO₂, less this stack's.", "check_against_measurements": "This method missed its check: for six elements, differences between mean shifts were 0.32 V off, where 0.25 was allowed and predicting no change gives 0.44. That supports a large change's direction, and not its size. The other quantities are unchecked. No measured shift was compared for Ba.", "limits": "There is no silicon channel, gate metal or fixed charge, and the layer was put at the interface by hand. The potentials have no explicit long-range electrostatics. PET-MAD's energies favour large dipoles more than r²SCAN's do, so it probably exaggerates differences between layers. The slab's free faces can set its gap. The melt's height is fixed by an assumed volume for each oxide, which the added thickness mostly repeats.", "note": "This is one small glass. Its step scatters from glass to glass by 0.6 to 1.2 V, depending on the layer, so only the mean of many is a prediction. A state's shares are as the DFT code divides it among the atoms, and another division would give other shares.", "zero_of_the_shifts": "The blank only adds HfO₂ to HfO₂, which should shift nothing, yet its vacuum step lies 0.26 ± 0.05 V from that of the stack with no layer, for an unknown cause. So the zero of these shifts is unsure by about that much, and those from the blank were mostly more negative than the measured ones.", "threshold_shift_of_all_cells_V": {"mean": -0.731, "standard_error": 0.082, "cells": 128, "mean_from_the_stack_with_no_layer": -0.466}, "r2SCAN": {"vacuum_step_hafnia_less_silica_eV": 0.511, "slab_gap_eV": 3.501, "highest_filled_state_shares": {"O": 0.95, "Si": 0.0, "Hf": 0.05, "Ba": 0.0, "Ta": 0.0}, "lowest_empty_state_shares": {"O": 0.36, "Si": 0.01, "Hf": 0.05, "Ba": 0.02, "Ta": 0.56}, "threshold_shift_V": -1.479, "largest_force_left_eV_per_angstrom": 0.191, "dopants": {"Ba": {"effective_coordination_number": 4.64, "oxygen_bond_angstrom": 2.639, "share_of_its_oxygens_on_Si": 0.33, "share_of_its_oxygens_on_Hf": 0.67}, "Ta": {"effective_coordination_number": 4.96, "oxygen_bond_angstrom": 1.942, "share_of_its_oxygens_on_Si": 0.37, "share_of_its_oxygens_on_Hf": 0.47}}, "Si_O_Si_bridges": 42, "oxygens_on_one_Si": 12, "O_O_bonds": 0}, "structure_from_the_learned_potentials": {"cell_angstrom": [10.5, 10.5, 30.0], "elements": "O O O Si O O Si O O Si Si Si O O Si Si O Si O Si O Si Si Si O O Si O Si O O O Si Si O O Si O O Si O O Si O O O O O O O O O O Si O Si Si O O Si O O O O O O O O Si O O O O Hf Hf O O O O O O O O Hf Hf O O Hf O O O Hf O O O O Hf Hf O O O O Hf O Hf O O O Hf O Hf Hf O O O O O Hf Hf Hf O O O Hf Hf O O Hf O Hf O O O Hf O Hf O O O O Hf O Hf O O O Ba O O O Ba O Ba O O O O Ta O O Ta O O Ta Ba Ta", "tags": "0110111100111100010000100000110111010111101111010000110011100111100010102121122122212112121111111122221112222122121112211221221112222211211222111111111111111111111111", "positions_angstrom": [[9.99, 1.163, 5.438], [6.754, 1.334, 10.624], [7.5, 8.617, 12.933], [6.334, 0.602, 7.228], [10.367, 8.38, 9.38], [0.302, 0.598, 18.278], [6.816, 5.477, 14.411], [9.766, 9.905, 12.927], [8.33, 4.993, 7.931], [7.31, 4.896, 9.195], [0.17, 1.88, 9.367], [5.653, 7.522, 9.814], [8.364, 9.615, 10.695], [0.341, 3.315, 10.095], [10.016, 8.405, 7.819], [2.273, 7.023, 7.048], [2.165, 5.665, 6.15], [9.367, 0.005, 18.878], [5.89, 4.426, 8.515], [10.462, 2.546, 6.228], [2.137, 4.033, 8.22], [7.879, 7.685, 6.005], [2.923, 6.417, 10.157], [8.198, 4.75, 6.314], [9.816, 9.944, 7.318], [5.176, 10.099, 6.676], [4.969, 8.501, 6.898], [7.59, 0.715, 6.21], [7.191, 3.914, 12.138], [6.897, 6.487, 9.599], [8.616, 7.689, 7.443], [6.708, 5.34, 12.785], [0.258, 7.24, 10.443], [8.841, 8.895, 12.049], [2.608, 6.528, 8.574], [7.646, 4.126, 10.565], [9.007, 10.452, 5.993], [5.844, 0.186, 12.724], [2.487, 4.91, 10.585], [7.857, 0.423, 9.904], [4.018, 1.293, 11.106], [3.49, 7.952, 6.454], [5.949, 9.033, 12.45], [0.275, 4.817, 17.835], [9.243, 1.256, 9.782], [5.898, 2.898, 12.306], [8.546, 9.016, 5.242], [9.762, 7.561, 11.707], [6.987, 0.029, 8.593], [0.841, 7.789, 7.098], [8.214, 6.169, 5.471], [1.482, 3.083, 5.867], [4.433, 6.693, 10.527], [5.555, 1.426, 11.695], [6.249, 7.796, 6.16], [5.566, 3.624, 7.116], [1.281, 4.494, 9.564], [5.903, 0.322, 19.237], [1.539, 1.077, 9.815], [2.477, 4.132, 6.635], [10.492, 2.224, 7.81], [8.483, 3.44, 13.005], [5.942, 8.739, 10.836], [1.971, 10.114, 11.982], [4.778, 8.331, 13.195], [5.664, 2.043, 7.428], [4.088, 3.887, 6.488], [4.992, 8.235, 8.487], [2.404, 1.005, 11.232], [6.736, 4.058, 6.067], [0.219, 5.79, 9.683], [9.41, 3.754, 5.884], [3.612, 0.429, 22.745], [1.218, 0.596, 20.337], [2.199, 5.686, 23.23], [7.668, 5.648, 21.098], [2.304, 9.523, 21.123], [8.82, 2.187, 24.709], [8.822, 9.183, 24.71], [10.196, 5.561, 20.859], [1.084, 0.436, 22.944], [6.335, 3.938, 22.945], [0.762, 9.187, 24.756], [8.986, 7.344, 20.615], [10.116, 0.436, 24.337], [6.235, 2.251, 17.154], [4.943, 8.948, 20.633], [2.2, 9.186, 23.23], [3.882, 5.478, 16.597], [8.821, 5.688, 24.712], [6.394, 5.504, 17.276], [9.046, 3.872, 20.753], [10.324, 7.4, 19.129], [2.355, 2.152, 21.141], [5.15, 7.21, 18.791], [9.918, 10.088, 20.337], [6.517, 8.868, 19.194], [6.601, 2.218, 19.34], [8.864, 7.43, 22.752], [3.57, 9.184, 24.703], [8.864, 0.431, 22.753], [0.762, 2.187, 24.757], [3.666, 3.839, 20.519], [4.966, 2.223, 20.716], [10.091, 2.735, 17.961], [6.336, 0.438, 22.944], [3.611, 3.933, 22.746], [1.083, 3.936, 22.942], [4.864, 7.436, 24.331], [2.547, 4.285, 18.849], [7.452, 9.187, 23.237], [2.198, 2.187, 23.229], [1.209, 2.502, 16.886], [6.01, 2.186, 24.758], [8.477, 1.386, 18.555], [7.962, 3.994, 19.024], [7.692, 7.092, 19.048], [4.863, 0.435, 24.33], [10.116, 3.935, 24.336], [6.434, 5.515, 19.373], [2.408, 5.608, 21.12], [1.085, 7.435, 22.943], [6.337, 7.438, 22.946], [2.119, 4.248, 16.795], [4.864, 3.936, 24.33], [6.01, 5.686, 24.758], [2.495, 7.273, 19.106], [1.138, 5.876, 19.461], [2.918, 0.543, 19.216], [7.45, 2.187, 23.236], [3.569, 2.184, 24.7], [3.571, 5.687, 24.701], [0.764, 5.685, 24.756], [10.116, 7.435, 24.336], [10.473, 2.702, 19.961], [3.782, 7.271, 20.538], [3.613, 7.432, 22.745], [4.897, 5.537, 20.724], [8.479, 9.432, 18.079], [8.861, 3.934, 22.753], [7.451, 5.687, 23.238], [6.01, 9.188, 24.758], [4.202, 0.327, 20.696], [3.689, 2.978, 16.331], [0.706, 4.604, 15.077], [1.828, 7.376, 10.951], [2.897, 0.408, 16.78], [7.609, 8.857, 20.935], [1.696, 1.982, 12.348], [6.202, 8.744, 17.05], [7.491, 0.425, 15.979], [6.091, 4.13, 15.012], [2.547, 7.919, 13.678], [6.099, 6.777, 15.047], [5.235, 3.827, 18.858], [8.42, 5.384, 14.8], [10.247, 1.94, 14.213], [5.067, 7.223, 16.667], [8.939, 3.048, 16.232], [1.547, 10.234, 14.714], [9.598, 3.73, 14.641], [7.641, 2.377, 21.085], [3.646, 8.194, 16.104], [5.327, 3.868, 16.734], [9.006, 6.858, 16.958], [0.732, 0.573, 13.344]]}, "structure_after_r2SCAN": {"cell_angstrom": [10.5, 10.5, 30.0], "elements": "O O O Si O O Si O O Si Si Si O O Si Si O Si O Si O Si Si Si O O Si O Si O O O Si Si O O Si O O Si O O Si O O O O O O O O O O Si O Si Si O O Si O O O O O O O O Si O O O O Hf Hf O O O O O O O O Hf Hf O O Hf O O O Hf O O O O Hf Hf O O O O Hf O Hf O O O Hf O Hf Hf O O O O O Hf Hf Hf O O O Hf Hf O O Hf O Hf O O O Hf O Hf O O O O Hf O Hf O O O Ba O O O Ba O Ba O O O O Ta O O Ta O O Ta Ba Ta", "tags": "0110111100111100010000100000110111010111101111010000110011100111100010102121122122212112121111111122221112222122121112211221221112222211211222111111111111111111111111", "positions_angstrom": [[9.99, 1.163, 5.438], [6.988, 1.331, 10.623], [7.654, 8.691, 12.923], [6.334, 0.602, 7.228], [10.39, 8.288, 9.368], [-0.416, -0.154, 18.221], [6.285, 4.849, 14.544], [10.006, 9.792, 12.512], [8.33, 4.993, 7.931], [7.31, 4.896, 9.195], [0.276, 1.751, 9.318], [5.613, 7.511, 9.85], [8.278, 9.407, 10.536], [0.421, 3.15, 10.122], [10.016, 8.405, 7.819], [2.273, 7.023, 7.048], [2.165, 5.665, 6.15], [8.664, -0.728, 18.853], [5.89, 4.426, 8.515], [10.462, 2.546, 6.228], [2.137, 4.033, 8.22], [7.879, 7.685, 6.005], [2.888, 6.345, 10.146], [8.198, 4.75, 6.314], [9.816, 9.944, 7.318], [5.176, 10.099, 6.676], [4.969, 8.501, 6.898], [7.59, 0.715, 6.21], [7.043, 3.79, 12.076], [6.86, 6.49, 9.594], [8.616, 7.689, 7.443], [6.459, 5.061, 12.916], [0.218, 7.1, 10.407], [8.906, 8.803, 11.897], [2.608, 6.528, 8.574], [7.64, 4.167, 10.576], [9.007, 10.452, 5.993], [5.9, 0.232, 12.613], [2.502, 4.829, 10.569], [7.96, 0.327, 9.855], [4.193, 1.055, 10.715], [3.49, 7.952, 6.454], [6.075, 9.092, 12.568], [-0.418, 4.041, 17.938], [9.413, 1.017, 9.749], [5.69, 2.872, 11.982], [8.546, 9.016, 5.242], [9.645, 7.355, 11.604], [6.987, 0.029, 8.593], [0.841, 7.789, 7.098], [8.214, 6.169, 5.471], [1.482, 3.083, 5.867], [4.382, 6.67, 10.545], [5.613, 1.352, 11.478], [6.249, 7.796, 6.16], [5.566, 3.624, 7.116], [1.284, 4.381, 9.586], [5.179, -0.436, 19.239], [1.674, 0.955, 9.593], [2.477, 4.132, 6.635], [10.492, 2.224, 7.81], [8.247, 3.125, 12.918], [5.826, 8.627, 11.008], [2.203, 9.918, 11.716], [5.153, 8.594, 13.739], [5.664, 2.043, 7.428], [4.088, 3.887, 6.488], [4.992, 8.235, 8.487], [2.595, 0.802, 10.978], [6.736, 4.058, 6.067], [0.201, 5.649, 9.653], [9.41, 3.754, 5.884], [2.907, -0.328, 22.794], [0.5, -0.119, 20.331], [1.494, 4.929, 23.279], [6.97, 4.868, 21.128], [1.592, 8.82, 21.159], [8.115, 1.43, 24.758], [8.117, 8.426, 24.76], [9.499, 4.775, 20.928], [0.379, -0.32, 22.994], [5.63, 3.181, 22.994], [0.057, 8.43, 24.806], [8.278, 6.563, 20.684], [9.411, -0.321, 24.386], [5.546, 1.496, 17.1], [4.223, 8.191, 20.667], [1.495, 8.429, 23.279], [3.267, 4.759, 16.742], [8.116, 4.931, 24.761], [5.765, 4.784, 17.272], [8.355, 3.087, 20.79], [9.678, 6.667, 19.27], [1.664, 1.396, 21.184], [4.485, 6.432, 18.85], [9.194, 9.41, 20.328], [5.814, 8.111, 19.275], [5.912, 1.449, 19.355], [8.158, 6.674, 22.801], [2.865, 8.427, 24.752], [8.159, -0.325, 22.803], [0.057, 1.43, 24.807], [2.992, 3.064, 20.592], [4.269, 1.46, 20.725], [9.437, 1.962, 17.944], [5.631, -0.318, 22.993], [2.906, 3.176, 22.796], [0.378, 3.179, 22.991], [4.158, 6.679, 24.38], [1.893, 3.532, 18.932], [6.747, 8.43, 23.286], [1.493, 1.43, 23.278], [0.647, 1.78, 16.98], [5.305, 1.43, 24.807], [7.765, 0.64, 18.53], [7.305, 3.222, 19.037], [7.033, 6.339, 19.076], [4.158, -0.322, 24.379], [9.411, 3.179, 24.385], [5.782, 4.741, 19.387], [1.73, 4.852, 21.183], [0.38, 6.678, 22.993], [5.632, 6.681, 22.995], [1.498, 3.551, 16.898], [4.158, 3.179, 24.38], [5.305, 4.929, 24.808], [1.831, 6.471, 19.152], [0.451, 5.097, 19.559], [2.203, -0.185, 19.234], [6.745, 1.43, 23.285], [2.864, 1.427, 24.749], [2.866, 4.93, 24.75], [0.058, 4.928, 24.805], [9.411, 6.678, 24.385], [9.777, 1.909, 19.97], [3.112, 6.474, 20.589], [2.908, 6.675, 22.794], [4.233, 4.746, 20.746], [7.785, 8.671, 18.087], [8.156, 3.178, 22.803], [6.746, 4.93, 23.287], [5.305, 8.432, 24.807], [3.461, -0.433, 20.746], [3.054, 2.334, 16.235], [0.137, 4.132, 15.296], [1.763, 7.241, 10.956], [2.486, -0.213, 16.846], [6.917, 8.094, 20.986], [1.963, 1.8, 12.115], [5.442, 8.039, 17.155], [6.665, -0.468, 16.006], [5.47, 3.488, 14.954], [2.878, 7.787, 13.505], [5.431, 6.117, 15.094], [4.594, 3.061, 18.83], [7.843, 4.669, 15.052], [10.317, 1.743, 13.91], [4.393, 6.474, 16.745], [8.495, 2.092, 16.031], [1.692, 10.026, 14.426], [9.18, 3.153, 14.672], [6.931, 1.622, 21.1], [3.003, 7.43, 16.044], [4.708, 3.15, 16.71], [8.518, 6.239, 17.057], [0.914, 0.45, 13.095]]}, "run_times": ["melt and quench of 2 cells with the learned potential PET-MAD, 64 runs (166 atoms): 1,967 to 9,373 s each on 4 vCPUs (AMD EPYC, Intel Xeon).", "r²SCAN relaxation, 128 runs (166 atoms): 128 to 1,095 s each on 16 vCPUs (AMD EPYC, Intel Xeon).", "HSE06 single point, 4 runs (166 atoms): 546 to 1,048 s each on 16 vCPUs (AMD EPYC, Intel Xeon)."]}